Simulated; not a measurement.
{"formula": "Pt5Se4", "space_group": "P2_1/c", "property": "surface energy and work function", "of": {"face": "(1 0 0)", "termination": "Se, with Pt at 1.18 Å beneath it as cut"}, "method": {"name": "r²SCAN on a slab", "program": "dft", "known_error": "In our r²SCAN tests, work functions were 0.2 eV too low on average and up to 0.7 (37 faces of 16 crystals), and five elements' mean surface energies within 21% of measurement; compounds' are untested."}, "notes": ["The surface stress is rough: in our test on one face of a metal, it went from 0.8 to 1.9 N/m with the mesh and the thickness.", "The cut isn't flat, but goes round some atoms.", "The cut breaks 15.4 Pt–Se (2.50 to 2.58 Å) and 3.8 Pt–Pt (2.74 Å) bonds per nm², for the two new faces together.", "The slab is bare and stoichiometric. A learned potential (PET-OMat) chose its cut and starting positions, from which r²SCAN relaxed it. A reconstruction may have been missed, and no other thickness was tried.", "The values leave out spin–orbit coupling."], "structure": {"cell": {"a": 6.622, "b": 4.648, "c": 11.21, "beta": 101.6}, "sites": [["Pt", "2a", 0, 0, 0], ["Pt", "4e", 0.2232, 0.1616, 0.673], ["Pt", "4e", 0.3315, 0.6684, 0.0023], ["Se", "4e", 0.0887, 0.135, 0.3622], ["Se", "4e", 0.4861, 0.5399, 0.3559]], "relaxed_in": "r²SCAN", "starting_structure": "a measured one from the Crystallography Open Database", "slab": {"atoms": 36, "thickness_A": 13.0, "surface_cell": {"a": 4.65, "b": 11.21, "gamma": 90.0}}}, "values": {"surface_energy_J_per_m2": 0.96, "work_function_eV": 5.6, "tensile_surface_stress_averaged_over_directions_N_per_m": 1.1, "outer_atoms_move_out_from_slab_middle_A": {"Se": -0.17}}, "ground_state": {"method": "r²SCAN", "program": "dft", "energy_above_hull_meV_per_atom": 0, "magnetic_order": "none"}, "run_times": {"this_property": ["The learned potential PET-OMat, first guess at the structure, which DFT may not use (18 atoms): 8 s on 4 vCPUs (Intel Xeon).", "The learned potential PET-OMat, screening and relaxations of candidate slabs, 3 runs (at most 112 atoms): from 70 s (1 face) to 5.5 min (14 faces) on 16 vCPUs (AMD EPYC), summing to 7.9 min.", "r²SCAN relaxation in a fixed cell, 3 runs (cell with vacuum): from 32 s (18 atoms, 48 k-points, 5 steps) to 1.9 min (36 atoms, 32 k-points, 6 steps) on 16 vCPUs (AMD EPYC), summing to 3.6 min.", "r²SCAN single point, 2 runs (18 atoms): 89 s (648 k-points) and 3.1 min (108 k-points, cell with vacuum) on 4 vCPUs.", "r²SCAN single point, 4 runs: from 37 s (18 atoms, 660 k-points) to 65 s (36 atoms, 60 k-points, cell with vacuum) on 16 vCPUs (AMD EPYC), summing to 3.5 min.", "Together these used 4.3 vCPU-hours.", "These runs were for 3 cuts of its faces together."]}}